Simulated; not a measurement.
{"formula": "Ag2SnTeSe2", "space_group": "Cmc2_1", "property": "point defect", "of": {"defect": "interstitial H"}, "method": {"name": "r²SCAN+rVV10 supercell at one k-point, searched from several starting structures in PBEsol, corrected for its size, and set against HSE06's band edges", "program": "VASP 6.6.1, with our DFT code for the band edges and the permittivity, and pydefect 0.10.1 for the correction"}, "notes": ["Charges from +1 to −1 were calculated, in a supercell of 48 atoms whose images lie 10.5 Å apart. There, at one mean-value k-point, away from Γ, VASP relaxed twelve defect structures with PBEsol, and then, with r²SCAN+rVV10, the best at each charge that the defect held. A relaxation stops, often at its first step in the second functional, once it is predicted to gain under 4 meV more in the first or 8 meV in the second, and that gain is counted. One that runs out of steps may have up to 50 meV left. The size correction (after Kumagai and Oba) uses a static permittivity of 10.7 to 12.9 by axis, from our DFT code's perturbation theory with r²SCAN. That functional gives this crystal a direct gap of only 0.27 eV, so the permittivity is a rough one, from a coarse k-mesh that avoids the points of high symmetry.", "H₂ is taken as no richer than at 1000 K and 1 bar, and all else is at 0 K.", "Only its likeliest places were calculated, so a lower one may have been missed. Only the nearest neighbours are listed, so longer bonds may be left out.", "The remaining notes are on the crystal's structure and ground state.", "The ground state's two gaps alone don't show whether spin–orbit coupling has inverted the bands.", "r²SCAN+rVV10 puts Cu's and Ag's filled d levels too high, so such a compound's gap is typically 0.6 to 1.1 eV too narrow, and can close."], "values": {"host_band_gap_eV": 0.75, "stable_charges": [1, -1], "transition_levels": [{"charges": "+1/-1", "above_valence_band_eV": 0.62, "below_conduction_band_eV": 0.13}], "formation_energy_with_fermi_level_at_valence_band_top_eV": {"+1": 0.81, "-1": 2.04}, "formation_energy_with_fermi_level_in_mid_gap_eV": 1.18, "growth_for_these_energies": {"favours_the_defect": "most", "chemical_potentials_from_elements_at_0_K_eV": {"H": -0.71}, "in_equilibrium_with": ["H₂ gas at 1000 K and 1 bar"]}}, "structure": {"cell": {"a": 12.781, "b": 7.557, "c": 7.246}, "sites": [["Ag", "8b", 0.1724, 0.1549, 0], ["Sn", "4a", 0, 0.3161, 0.4534], ["Te", "4a", 0, 0.3271, 0.8446], ["Se", "8b", 0.1682, 0.1672, 0.3611]], "relaxed_in": "r²SCAN+rVV10", "starting_structure": "a calculated one from the Alexandria database"}, "ground_state": {"method": "r²SCAN+rVV10", "program": "our DFT code", "energy_above_hull_meV_per_atom": 61, "magnetic_order": "none"}, "notes_on_the_results": {"notes": ["Aligned by the mean electrostatic potential, HSE06's valence-band top lies 0.31 eV below r²SCAN+rVV10's, and its conduction-band bottom 0.21 eV above r²SCAN+rVV10's, whose gap is 0.22 eV with the supercell's settings. These values leave out spin–orbit coupling, which narrows the ground state's gap by 0.09 eV. Unless it is said below, a deep level stays put while those edges move, so its depth changes by that edge's shift.", "The level (+1/−1) takes more than one electron at once (negative U), and there the charge 0 lies 0.12 eV higher by a hydrogen-like estimate.", "At a charge of +1, it has 1 Se at 1.52 Å, and one Ag atom has moved 0.8 Å away from it. At a charge of −1, it has 1 Se at 1.51 Å, and one Sn atom has moved 1.9 Å off its site.", "In r²SCAN+rVV10 the lowest state at a charge of −1 came from the proton's own structure, and lies 0.38 eV below the best from the other starting structures. From +1 to that state the H stays bonded to Se, and one Sn–Te bond lengthens from 2.78 to 4.13 Å.", "H is bonded at −1 as it is at +1, so it isn't a hydride there, and the two electrons are on the host."], "on_the_method": {"known_error": "This sort of defect wasn't checked systematically, but donors' levels deeper than 0.1 eV were 0.4 eV from measured ones on average, and anion vacancies' 0.6 eV; formation energies were 0.5 eV off for Schottky and Frenkel pairs, nearly all in halides, and a like calculation of neutral oxygen vacancies was 0.8 eV off."}}, "run_times": {"this_property": ["Our DFT code, r²SCAN single point, 2 runs (12 atoms): 8 s (36 k-points) and 26 s (5×5×5 k-mesh) on 4 vCPUs.", "Our DFT code, r²SCAN single point with band energies, 3 runs (12 atoms, 72 k-points): from 17 s (bands at 4 k-points) to 1.8 min (bands at 76 k-points) on 4 vCPUs (Intel Xeon), summing to 2.4 min.", "Our DFT code, HSE06 single point with band energies, 2 runs (12 atoms, 60 k-points): 3.6 min (bands at 2 k-points) and 4.6 min (bands at 5 k-points) on 16 vCPUs (AMD EPYC).", "Our DFT code, HSE06 single point (12 atoms, 60 k-points): 3.1 min on 16 vCPUs (AMD EPYC).", "Our DFT code, r²SCAN single point with band energies (12 atoms, 64 k-points, bands at 4 k-points): 22 s on 4 vCPUs (AMD EPYC).", "Our DFT code, r²SCAN DFPT permittivity and Born charges with their ground state (12 atoms, 3×3×3 k-mesh): 4.0 min on 16 vCPUs (AMD EPYC).", "Our DFT code, r²SCAN DFPT Γ-point phonons with their ground state (12 atoms, 3×3×3 k-mesh): 17 min on 16 vCPUs (AMD EPYC).", "pydefect, finite-size charge corrections, 17 runs: 2 to 4 s each on 4 vCPUs (AMD EPYC), summing to 47 s.", "Its runs, timed or not, include those on the perfect crystal, and any on an element, but not those behind its hull of competing phases."]}}